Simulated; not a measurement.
{"film": "amorphous In–Ga–Zn oxide (In:Ga:Zn = 1:1:4)", "defect": "one H in an oxygen vacancy", "method": "Plane-wave PAW DFT in VASP 6.6.1, with the potentials In_d, Ga_d_GW, Zn, O and H, at 450 eV, in a periodic amorphous cell of about 72 metal atoms, made self-consistent at the one k-point (¼, ¼, ¼). Each run begins with a rough one in PBEsol, which in a charged cell gives a BRMIX warning, as it starts from neutral atoms. Every run is a single point at a structure that r²SCAN relaxed in our DFT code, in a cell that a learned potential had quenched. A defect's structure is a minimum from a search about one site. It needn't be the lowest there, nor its charge the stable one. The cell has one defect for about 100 O, and a uniform background cancels any charge. Its O are matched to the perfect film's by the least movement, which also names any vacant site, and a distance from the defect is from the nearest of that site and its H. r²SCAN and LAK are meta-GGAs, and HSE06 is a screened hybrid. A shift is a core electron's binding energy, as XPS sees it, less its element's mean in the perfect cell. An initial-state shift has no hole, and is that of the depth of r²SCAN's 1s level, for the metals too. A shift with the hole comes from the cost in total energy of taking an electron from one atom's O 1s, In 3d, Ga 2p or Zn 2p shell and out of the cell, while the valence electrons relax, without spin, and the atoms and the other core electrons are held. That cost less the 1s level's depth is set against its mean over eight O, or two atoms of that metal, drawn at random from the perfect cell, and the difference is added to the initial-state shift. A defect's cell is aligned with the perfect one on the levels of the half of the atoms that lie furthest from the defect. The atoms described are any hydroxyl's O, the nearest metal to any H on metal and, where electrons are trapped, the nearby metal or pair of metals whose spheres gain most s electrons in r²SCAN. Beside an H, those must also match the metals that hold the electrons in our DFT code. If that leaves no O or no metal, the most changed one is added, which is that within 4 Å whose 1s level the defect moves most, up or down. In, Ga and Zn count as bonded to O within 2.65, 2.35 and 2.5 Å, and to H within 2.45, 2.2 and 2.25, and H to O within 1.3.", "film's_making": "The film is modelled by 6 cubic, periodic and stoichiometric cells of 156 atoms, with no surface and no hydrogen of their own. A learned potential cooled each from a melt, at 10 K/ps from 1,900 to 700 K, at no pressure. 2 more of this film's cells were dropped for beginning to crystallise. r²SCAN relaxed the cells to zero pressure, though a cube keeps a shear stress of about 1 GPa, and aged them: it put a vacancy (neutral, and +2) or a proton at each O, or a hydride beside each metal atom, relaxed, undid that and relaxed again, and kept any form that was over 0.04 eV lower with no O–O or metal–metal bond. A wider search can still find lower ones. A sputtered or ALD film isn't made so, and its structure may differ.", "known_errors": "An initial-state shift can have the wrong sign beside a defect: in our first 450 or so defects, r²SCAN's hole added 0.4 to 1.0 eV at a hydroxyl, and took 0.3 to 1.0 eV from a metal with trapped electrons, 0.2 ± 0.1 from a hydride's metal and 0.1 ± 0.2 from an O beside a vacancy. Beside a charged defect that was alone, with no free carriers, the shifts would be roughly 0.2 eV higher for each positive charge and lower for each negative one, which can be 100% of them, and that isn't added. The few drawn atoms leave the zero of the shifts with a hole unsure by about 0.04 eV, or 8% of a shift of 0.5 eV. In five defects' cells, a cutoff of 600 eV or four k-points moved r²SCAN's shifts by at most 0.01 eV, or 2% of their mean size. Between gases, such shifts were within about 5% of those of PySCF with all electrons, though each metal had only two or three gases. No larger cell was tried, and no second code has repeated a film.", "lab_check": "Against hydroxyls' measured O 1s shifts in eight crystalline hydroxides and oxyhydroxides, r²SCAN's were 14% (0.16 eV) off on average, mostly too small, which passes our bar of 25%. LAK's and HSE06's were 12% off. In amorphous InGaZnO₄, ZnGa₂O₄ and ZnAl₂O₄, seven separations of O 1s from a metal's line, less the same in that metal's own oxide, were 92% (0.23 eV) off in r²SCAN, which misses that bar, though the sources themselves scatter by 0.1 to 0.3 eV. The shifts of metal–metal bonds in GaSe and InSe had the right sign and were 33% too small, but are too few for a test. No shift at a vacancy or a hydride was checked.", "series": "XPS shifts: single H atoms in oxygen vacancies in amorphous In–Ga–Zn oxide (In:Ga:Zn = 1:1:4)", "cell": {"name": "cell 6, site 94", "atoms_with_no_defect": "In12 Ga12 Zn48 O84", "side_Å": 12.51, "film's_density_g/cm³": 5.7}, "charge": "−1", "hydrogen_is": "H on metal", "metals_about_the_vacant_site_in_the_perfect_film": "Ga2Zn2", "atoms_within_4_Å_of_the_defect_or_described_below,_by_their_numbers_in_this_cell,_xyz_in_Å": "the vacant site: -0.04 0.34 0.05; H 155: 0.00 0.00 0.00; Zn 58: -0.91 1.18 0.65; Ga 17: 1.60 -0.37 0.55; Zn 57: -1.20 -1.82 0.62; O 148: 1.57 1.40 1.30; O 141: 0.75 -2.16 0.36; Ga 19: -0.05 1.86 -1.77; O 145: -1.97 1.52 -1.15; O 137: -1.94 -0.26 1.74; O 95: -1.86 -1.56 -1.21; O 96: 0.35 0.30 -2.75; Zn 37: 1.44 2.85 -0.15; O 102: 2.86 -0.18 -0.87; Zn 65: -0.71 -1.33 -2.77; O 153: -1.59 2.77 1.40; O 119: 2.34 -1.05 2.22; Zn 50: -3.20 -0.13 -1.18; Zn 25: 2.27 0.09 -2.81; Zn 36: -1.26 0.10 3.55; O 103: 0.43 0.82 3.95", "about_this_form": ["Its H is bonded as at charge +1, and metals nearby trap the two further electrons. Except in Ga-rich films with no In, such forms nearly always lie over their site's form at +1 in HSE06, even with the Fermi level at the conduction edge."], "atoms": [{"line": "O 1s of atom 137", "is": "the most changed O within 4 Å", "neighbours_(and_how_many_O_each_metal_has)": "Ga at 1.89 Å (4 O), Zn at 1.97 Å (4 O), Zn at 2.06 Å (4 O), Zn at 2.08 Å (3 O)", "from_the_defect_Å": 2.61, "in_the_perfect_film": "Ga at 1.83 Å (4 O), Zn at 1.99 Å (4 O), Zn at 2.00 Å (5 O), Zn at 2.46 Å (5 O)", "moved_from_there_Å": 0.21, "initial-state_shift_in_r²SCAN_eV": 0.74, "of_which_the_change_from_the_perfect_film_eV": 0.76, "shift_with_the_hole_eV": {"r²SCAN": 0.67, "LAK": 0.67, "HSE06": 0.68}}, {"line": "Zn 2p of atom 58", "is": "the nearest metal to an H on metal", "neighbours": "O at 1.88, 2.08 and 2.11 Å; H at 1.63 Å; nearest metal Ga at 2.66 Å", "from_the_defect_Å": 1.35, "in_the_perfect_film": "O at 1.91, 2.00, 2.02, 2.03 and 2.46 Å; nearest metal Zn at 2.77 Å", "moved_from_there_Å": 1.33, "initial-state_shift_in_r²SCAN_eV": 0.93, "of_which_the_change_from_the_perfect_film_eV": 0.82, "shift_with_the_hole_eV": {"r²SCAN": 0.48, "LAK": 0.48, "HSE06": 0.46}}, {"line": "Ga 2p of atom 19", "is": "a metal with a share of the trapped electrons", "neighbours": "O at 1.86, 1.88 and 2.05 Å; nearest metal Zn at 2.41 Å", "from_the_defect_Å": 2.38, "in_the_perfect_film": "O at 1.84, 1.84, 1.84 and 1.88 Å; nearest metal Zn at 3.05 Å", "moved_from_there_Å": 0.71, "s_electrons_gained_in_r²SCAN": 0.14, "initial-state_shift_in_r²SCAN_eV": 0.03, "of_which_the_change_from_the_perfect_film_eV": -0.16, "shift_with_the_hole_eV": {"r²SCAN": -0.43, "LAK": -0.44, "HSE06": -0.47}}, {"line": "Zn 2p of atom 37", "is": "a metal with a share of the trapped electrons", "neighbours": "O at 1.95, 2.03 and 2.05 Å; nearest metal Ga at 2.41 Å", "from_the_defect_Å": 2.92, "in_the_perfect_film": "O at 1.96, 1.97, 2.00 and 2.00 Å; nearest metal Zn at 2.96 Å", "moved_from_there_Å": 0.36, "s_electrons_gained_in_r²SCAN": 0.07, "initial-state_shift_in_r²SCAN_eV": 0.56, "of_which_the_change_from_the_perfect_film_eV": 0.13, "shift_with_the_hole_eV": {"r²SCAN": -0.1, "LAK": -0.12, "HSE06": -0.15}}], "other_atoms_within_4_Å": {"columns": "the atom (and its neighbours), its distance from the defect in Å, its initial-state shift in r²SCAN, and the change in that from the perfect film, in eV", "rows": ["Ga 17 (4 O and 1 H, was 5 O) 1.74 0.49 0.23", "Zn 57 (4 O, was 5 O) 2.27 0.31 0.40", "O 148 (InGaZn, was InGaZn2) 2.29 -0.41 -0.33", "O 141 (InGaZn2) 2.32 0.02 0.09", "O 145 (Ga2Zn2, was Ga2Zn) 2.56 0.45 0.03", "O 95 (Zn4) 2.71 0.06 0.06", "O 96 (GaZn3) 2.78 0.02 -0.20", "O 102 (GaZn3) 3.00 0.33 -0.15", "Zn 65 (4 O) 3.15 -0.15 -0.04", "O 153 (GaZn2) 3.17 0.05 -0.07", "O 119 (Ga2Zn2, was Ga2Zn) 3.39 0.45 0.07", "Zn 50 (4 O) 3.41 0.31 0.18", "Zn 25 (4 O) 3.61 0.11 -0.08", "Zn 36 (4 O) 3.72 0.28 0.22", "O 103 (InGaZn, was InGaZn2) 3.95 -0.11 -0.54"]}, "initial-state_shifts_in_r²SCAN_of_the_cell's_83_O": {"mean_change_from_the_perfect_film_of_the_10_within_4_Å_eV": -0.03, "greatest_eV": {"here": 0.74, "at_the_same_sites_in_the_perfect_film": 0.64}, "number_over_+0.8_eV": {"here": 0, "at_the_same_sites_in_the_perfect_film": 0}}, "rough_addition_to_the_shifts_beside_the_defect_if_it_were_alone,_with_no_background_or_free_carriers,_as_a_point_charge_in_the_film's_calculated_static_permittivity_eV": -0.22, "mean_seconds_for_one_hole_on_16_vCPUs,_with_the_last_two_starting_from_r²SCAN's_orbitals": {"the start in PBEsol": 176, "r²SCAN": 322, "LAK": 366, "HSE06": 2072}, "run_times": ["r²SCAN ground state, with core levels and field gradients, in VASP, 2 runs (156 atoms): 691 to 728 s each on 16 vCPUs (AMD EPYC, Intel Xeon).", "single points with a core hole in r²SCAN, then LAK, then HSE06, in VASP, 4 runs (156 atoms): 2,552 to 3,429 s each on 16 vCPUs (AMD EPYC, Intel Xeon).", "LAK ground state, with core levels and field gradients, in VASP (156 atoms): 740 s on 16 vCPUs (Intel Xeon).", "HSE06 ground state, with core levels and field gradients, in VASP (156 atoms): 2,184 s on 16 vCPUs (Intel Xeon)."]}